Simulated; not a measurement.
{"formula": "NbWMo2", "space_group": "Fm-3m", "property": "plasma frequency and Fermi velocity", "method": {"name": "r²SCAN", "program": "The DFT code and BoltzTraP2 26.3.1", "known_error": "In our tests on 28 metals, its plasma frequencies missed the measured ones by 13% in the median and were mostly too high, most of all in the magnets Fe and FeSn, at 1.7 and 2.6 times the measured."}, "notes": ["BoltzTraP2 interpolated the bands from 680 irreducible k-points. The sums over the Fermi surface are at 300 K, without spin–orbit coupling. The plasma frequency is Drude's, unscreened. All electrons are taken to have one mean free path λ, which isn't calculated. Correlations that make electrons heavier are left out."], "values": {"plasma_frequency_eV": 7.43, "rms_fermi_velocity_1e5_m_per_s": 8.21, "resistivity_times_mean_free_path_1e-16_ohm_m2": 7.75}, "structure": {"cell": {"a": 6.373}, "sites": [["Nb", "4a", 0, 0, 0], ["W", "4b", 0.5, 0.5, 0.5], ["Mo", "8c", 0.25, 0.25, 0.25]], "relaxed_in": "r²SCAN", "starting_structure": "a calculated one from the Open Quantum Materials Database"}, "ground_state": {"method": "r²SCAN", "program": "dft", "energy_above_hull_meV_per_atom": 0, "magnetic_order": "none"}, "notes_on_the_results": {"notes": ["On their own k-mesh, these sums have 0.51 states per eV and atom at the Fermi level."]}, "run_times": {"this_property": ["r²SCAN single point with band energies, 7 runs (4 atoms, 9×9×9 k-mesh): from 6 s (bands at 47 k-points) to 11 s (bands at 680 k-points) on 4 vCPUs (AMD EPYC), summing to 58 s.", "BoltzTraP2, band interpolation and Boltzmann transport, 4 runs (4 atoms, 5 bands): from 9 s (47 irreducible k-points) to 17 s (680 irreducible k-points) on 4 vCPUs (AMD EPYC), summing to 50 s.", "Together these used 7.2 vCPU-minutes."]}}